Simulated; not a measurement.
{"formula": "LiCa2Mn2Si5O14(OH)", "space_group": "P-1", "property": "refractive index and optical absorption", "method": {"name": "r²SCAN+U by independent particles, moved to HSE06's gap, without excitons, local fields, phonons or spin–orbit coupling", "program": "dft", "known_error": "We have no test on magnets, and in our tests on 54 other crystals with direct gaps over 1.2 eV, it missed the refractive index measured below the gap by 3% on average."}, "notes": ["In a magnet one shift for all transitions is crude, and those within an ion's own shell, which colour many such crystals, are missing.", "The onsets share the error of HSE06's gap. We have no test on such salts of divalent manganese, and in our tests on ten ionic halides without moments, to which it gave 4 to 6 eV, HSE06 was 1.1 to 2.6 eV narrower than the measured band gap.", "The remaining notes are on the crystal's structure and ground state.", "In our tests on oxides of divalent Mn or Ni, the gap in r²SCAN with a U was mostly too narrow, by up to 1.8 eV.", "r²SCAN+U can choose the wrong magnetic order, or give one to a crystal that really has none."], "caution": "The crystal's structure or ground state is in some doubt; see the notes after the results.", "structure": {"cell": {"a": 6.843, "b": 7.691, "c": 11.761, "alpha": 106.14, "beta": 92, "gamma": 94.71}, "sites": [["Li", "2i", 0.1798, 0.3606, 0.3926], ["Ca", "2i", 0.2178, 0.7646, 0.9767], ["Ca", "2i", 0.3605, 0.1892, 0.5597], ["Mn", "2i", 0.3179, 0.957, 0.2638], ["Mn", "2i", 0.4411, 0.4073, 0.8524], ["H", "2i", 0.0139, 0.0803, 0.379], ["Si", "2i", 0.0754, 0.5347, 0.1791], ["Si", "2i", 0.149, 0.7188, 0.4479], ["Si", "2i", 0.2064, 0.0009, 0.7812], ["Si", "2i", 0.2829, 0.1923, 0.0494], ["Si", "2i", 0.3924, 0.6566, 0.6531], ["O", "2i", 0.0019, -0.0016, 0.2909], ["O", "2i", 0.0479, 0.215, 0.4906], ["O", "2i", 0.0905, 0.557, 0.3234], ["O", "2i", 0.1166, 0.3175, 0.12], ["O", "2i", 0.1406, 0.4573, 0.8734], ["O", "2i", 0.1638, 0.0685, 0.9217], ["O", "2i", 0.245, 0.6734, 0.1516], ["O", "2i", 0.2528, 0.5992, 0.5272], ["O", "2i", 0.2644, 0.7902, 0.7556], ["O", "2i", 0.3064, 0.8782, 0.4341], ["O", "2i", 0.3357, 0.0392, 0.1097], ["O", "2i", 0.3782, 0.1234, 0.7429], ["O", "2i", 0.411, 0.2305, 0.371], ["O", "2i", 0.4321, 0.477, 0.6886], ["O", "2i", 0.4639, 0.3227, 0.0259]], "relaxed_in": "r²SCAN+U (U = 1.7 eV on Mn)", "starting_structure": "a measured one from the Crystallography Open Database"}, "values": {"refractive_index_at_long_wavelengths": 1.66, "electronic_permittivity": 2.76, "refractive_index_at_589_nm": 1.68, "refractive_index_at_589_nm_by_polarisation": {"at 17° from a": 1.67, "at 35° from c": 1.67, "at 55° from b": 1.69}, "birefringence_at_long_wavelengths": 0.021, "birefringence_at_589_nm": 0.022, "abbe_number": 65, "onset_of_direct_absorption_at_1_per_μm_eV": 6.0, "onset_above_band_gap_eV": 1.19, "onset_of_direct_absorption_at_10_per_μm_eV": 7.63, "direct_absorption_at_589_nm_per_μm": 0, "efficiency_of_an_ideal_solar_cell_0.5_μm_thick_by_direct_absorption_percent": 0.0}, "measured": ["Measured: refractive index 1.66 (lithiomarsturite, at 589 nm, middle principal value).", "Measured: refractive index 1.666 (lithiomarsturite, at 589 nm, greatest principal value).", "Measured: refractive index 1.645 (lithiomarsturite, at 589 nm, least principal value)."], "ground_state": {"method": "r²SCAN+U", "program": "dft", "energy_above_hull_meV_per_atom": 0, "magnetic_order": "antiferromagnetic", "kind_of_order_is_decided_in_this_method": false}, "notes_on_the_results": {"notes": ["Every transition is moved up by 1.00 eV, which makes the least direct gap 4.81 eV, as in HSE06. That is also its band gap.", "The transition across r²SCAN+U's least direct gap is forbidden or nearly so: its Kane energy 2|p|²/m is under 0.01 eV. The first transition at that point whose mean Kane energy is 1 eV or more lies 2.53 eV higher.", "Direct absorption that is under 1 per μm, but can still matter in a thick piece, begins at the least direct gap of 4.81 eV.", "Some polarisation reaches 1 per μm at 5.88 eV, and at 6.03 eV all of them do, a spread of 0.15 eV. The first polarisation lies at 30° from b and the last at 51° from b, 45° apart. In between, the strongest absorption falls back to 1.1 per μm, at 5.98 eV.", "The remaining notes are on the crystal's structure and ground state.", "The magnetic order is undecided, since the lowest states are too close to rank with confidence."]}, "run_times": {"this_property": ["HSE06 single point (104 atoms, 4 k-points, spin-polarised): 53 s on 32 vCPUs (AMD EPYC).", "r²SCAN+U single point with independent-particle optics (104 atoms, 45 k-points, 679 bands, k·p interpolation between the k-points, spin-polarised): 10 min on 16 vCPUs (AMD EPYC).", "r²SCAN+U single point with independent-particle optics (104 atoms, 45 k-points, 1 k-point for the optics, 244 empty bands, spin-polarised): 3.9 min on 32 vCPUs (AMD EPYC).", "Together these used 5.3 vCPU-hours."]}}